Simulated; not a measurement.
{"material": "amorphous Hf₅₀Ta₅₀ oxide", "family": "amorphous high-κ oxides", "design": {"base": "Hf", "second": "Ta", "second_percent": 50, "third": null, "third_percent": 0, "fourth": null, "fourth_percent": 0, "nitrogen": 0}, "nominal_atomic_percent": {"Hf": 15.38, "O": 69.23, "Ta": 15.38}, "method": "One cell of this glass, which learned potentials quenched from the melt and DFT then relaxed. One cell's values scatter about the glass's. Springs kept the hot anions from pairing. So fast a quench leaves more disorder than a real glass has, and the composition may really crystallise or unmix. VASP then calculated the cells in r²SCAN+rVV10 at one k-point, without spin. A cell counts as relaxed if no force is over 0.15 eV/Å. A learned potential proposes how the ions follow a strain or a field, and directions in which it slides are pinned. That can leave one cell's modulus a fifth too high. The moduli are Voigt's averages, an upper bound. Neighbours are counted within 1.32 times the cation's usual distance to its three nearest anions, and their means are over the cations. The mean bond length averages each kind of bond's median. The formation energy is from the elements' crystals and molecules, whose runs had their own cutoff and k-meshes, with no correction. The electrons' responses are plain r²SCAN's. The spectrum is of independent electrons on a finer mesh, with the empty bands raised by HSE06's shift. Tauc's line is fitted where α is 30,000 to 200,000 per cm, and no gap is given where it ends well below the cells' lowest transitions. The index is at 633 nm, from ε∞ in a finite field, with that spectrum's dispersion.", "check_against_measurements": {"summary": "Against measurements on dense films and bulk glasses of oxides and oxynitrides, this method's mean error, and its root-mean-square error in a change, were: density 1% low and 5% (45 cases); Young's modulus 18% low and 21% (29 cases); index 1% high and 3% (34 cases); dielectric constant κ 3% low and 37% (76 cases); Tauc gap 13% low and 23% (31 cases, and 1 with no value). Over amorphous materials of all sorts, they were 1% high and 2% for 50 bond lengths, and 1% high and 13% for 53 coordination numbers. No formation energy or thermal conductivity was compared.", "properties": {"density": {"bar": "met", "least_change_taken_as_resolved": "12%"}, "Young's modulus": {"bar": "missed, with an error in a change of 21% (23% among films), against a bar of 11% and 64% for predicting no change", "least_change_taken_as_resolved": "26%"}, "refractive index": {"bar": "missed, with an error in a change of 4.1% among films, against a bar of 3.5% and 19% for predicting no change", "least_change_taken_as_resolved": "7%"}, "dielectric constant κ": {"bar": "missed, with an error in a change of 37% (45% among films), against a bar of 15% and 90% for predicting no change", "least_change_taken_as_resolved": "57%"}, "Tauc gap": {"bar": "missed, with an error in a change of 23%, against a bar of 9% and 39% for predicting no change", "least_change_taken_as_resolved": "26%"}, "mean bond length": {"bar": "missed, with an error in a change of 2.7% among films, against a bar of 2% and 22% for predicting no change", "least_change_taken_as_resolved": "4%"}, "mean coordination number": {"bar": "missed, with an error in a change of 13% (15% among films), against a bar of 10% and 69% for predicting no change", "least_change_taken_as_resolved": "17%"}}}, "atoms_in_the_cell": {"Hf": 16, "O": 72, "Ta": 16}, "density_g_per_cm3": 8.607, "youngs_modulus_gpa": 107.983, "mean_coordination": 6.219, "mean_bond_length_angstrom": 2.048, "formation_energy_ev_per_atom": -3.353, "static_dielectric_constant": 19.158, "refractive_index": 2.115, "tauc_gap_ev": 4.731, "bulk_modulus_gpa": 90.911, "shear_modulus_gpa": 41.467, "electronic_dielectric_constant": 4.316, "hse06_gap_between_levels_at_gamma_ev": 4.848, "failures": [], "structure_from_the_learned_potential": {"cubic_cell_side_angstrom": 11.036, "positions_angstrom": {"Hf": [[9.338, 4.701, 8.64], [9.165, 1.182, 7.617], [6.831, 0.116, 9.81], [6.095, 2.086, 7.014], [6.963, 9.463, 6.878], [4.433, 4.476, 1.155], [9.925, 6.837, 6.234], [5.695, 4.207, 9.183], [3.153, 3.742, 6.457], [9.899, 7.442, 3.016], [2.102, 10.045, 3.353], [4.478, 8.101, 8.524], [2.213, 7.216, 2.482], [8.706, 2.08, 4.085], [0.996, 1.631, 4.903], [0.752, 4.517, 3.755]], "O": [[3.745, 5.652, 6.306], [4.093, 3.056, 8.147], [0.63, 3.668, 1.791], [10.571, 6.218, 8.304], [9.815, 7.575, 0.859], [4.172, 8.765, 10.453], [2.285, 0.14, 0.213], [1.926, 4.393, 7.958], [3.506, 0.052, 4.555], [8.706, 1.232, 9.912], [10.056, 10.233, 0.847], [8.597, 5.329, 6.829], [9.386, 4.84, 10.86], [10.113, 8.579, 5.036], [10.531, 2.86, 4.124], [10.524, 5.848, 4.514], [3.026, 8.25, 4.11], [5.855, 9.588, 8.636], [4.957, 0.325, 6.779], [8.874, 2.158, 1.952], [0.824, 9.169, 9.943], [0.797, 4.048, 10.254], [6.251, 4.252, 0.171], [0.613, 8.55, 3.016], [3.31, 6.0, 1.433], [3.946, 4.64, 10.16], [2.949, 2.938, 0.612], [10.881, 8.553, 7.561], [1.315, 10.363, 5.407], [10.38, 0.926, 5.855], [7.625, 3.771, 3.914], [5.648, 7.852, 6.749], [3.423, 0.608, 2.196], [5.436, 6.292, 8.568], [2.594, 10.473, 8.362], [6.059, 0.95, 3.43], [8.684, 5.686, 2.139], [6.572, 9.622, 4.872], [8.839, 10.24, 6.641], [7.622, 10.856, 0.86], [5.096, 0.364, 10.749], [7.871, 2.04, 6.036], [1.423, 3.63, 5.461], [0.865, 0.583, 3.015], [4.819, 3.261, 2.659], [2.77, 9.043, 1.719], [0.924, 6.547, 10.692], [2.324, 5.866, 4.068], [4.635, 2.609, 5.387], [0.457, 6.1, 2.232], [6.151, 5.844, 5.172], [8.536, 0.146, 3.651], [7.235, 7.379, 0.145], [7.229, 0.427, 7.811], [1.066, 6.911, 6.226], [0.202, 1.461, 0.331], [10.832, 0.119, 8.293], [6.258, 4.21, 7.2], [6.157, 5.725, 2.082], [3.364, 8.801, 6.626], [8.185, 8.762, 2.474], [1.875, 1.796, 9.205], [2.359, 1.508, 6.466], [2.336, 2.546, 3.363], [8.194, 9.527, 9.784], [5.459, 9.726, 1.998], [8.372, 6.882, 4.388], [2.578, 7.29, 8.558], [7.549, 5.245, 9.38], [9.834, 2.964, 8.045], [8.065, 7.688, 7.057], [6.371, 2.303, 9.047]], "Ta": [[2.758, 7.105, 5.668], [4.409, 1.756, 3.637], [0.074, 5.088, 0.568], [2.486, 3.519, 9.457], [3.233, 10.809, 6.505], [7.246, 5.535, 3.657], [8.618, 8.981, 0.487], [6.993, 10.202, 3.179], [6.681, 6.195, 6.962], [0.856, 7.527, 9.068], [9.366, 0.967, 0.638], [7.593, 5.647, 0.496], [1.278, 0.006, 9.541], [4.127, 10.12, 0.691], [10.63, 9.886, 6.273], [1.786, 1.731, 1.516]]}}, "structure_relaxed_by_dft": {"cubic_cell_side_angstrom": 11.002, "positions_angstrom": {"Hf": [[9.318, 4.664, 8.622], [9.123, 1.176, 7.577], [6.795, 0.12, 9.77], [6.064, 2.058, 6.979], [6.902, 9.442, 6.83], [4.45, 4.476, 1.167], [9.874, 6.822, 6.23], [5.677, 4.175, 9.17], [3.138, 3.724, 6.489], [9.884, 7.412, 3.046], [2.081, 10.026, 3.365], [4.489, 8.049, 8.524], [2.225, 7.21, 2.492], [8.727, 2.046, 4.092], [1.019, 1.646, 4.909], [0.777, 4.501, 3.739]], "O": [[3.75, 5.624, 6.315], [4.077, 3.026, 8.181], [0.633, 3.682, 1.768], [10.529, 6.19, 8.283], [9.813, 7.446, 0.776], [4.15, 8.714, 10.434], [2.273, 0.156, 0.233], [1.915, 4.42, 7.96], [3.405, 0.151, 4.572], [8.7, 1.219, 9.87], [10.049, 10.168, 0.825], [8.548, 5.309, 6.825], [9.343, 4.788, 10.807], [10.078, 8.539, 5.01], [10.525, 2.873, 4.111], [10.516, 5.84, 4.516], [3.033, 8.262, 4.117], [5.847, 9.547, 8.633], [4.974, 0.257, 6.714], [8.868, 2.162, 1.953], [0.827, 9.151, 9.879], [0.77, 4.077, 10.239], [6.252, 4.188, 0.177], [0.611, 8.533, 3.028], [3.322, 5.996, 1.452], [3.943, 4.666, 10.146], [2.948, 2.943, 0.607], [10.78, 8.513, 7.551], [1.302, 10.34, 5.427], [10.316, 0.933, 5.781], [7.632, 3.731, 3.909], [5.585, 7.829, 6.709], [3.419, 0.633, 2.198], [5.441, 6.258, 8.545], [2.613, 10.522, 8.41], [6.027, 0.916, 3.433], [8.687, 5.642, 2.126], [6.573, 9.543, 4.805], [8.768, 10.223, 6.551], [7.595, 10.8, 0.847], [5.061, 0.371, 10.704], [7.841, 2.013, 6.008], [1.448, 3.633, 5.448], [0.852, 0.606, 2.998], [4.805, 3.283, 2.689], [2.745, 9.036, 1.727], [0.985, 6.547, 10.649], [2.334, 5.878, 4.083], [4.616, 2.6, 5.406], [0.474, 6.1, 2.252], [6.113, 5.813, 5.118], [8.538, 0.126, 3.585], [7.205, 7.364, 0.124], [7.203, 0.408, 7.778], [1.066, 6.923, 6.221], [0.191, 1.43, 0.291], [10.803, 0.089, 8.191], [6.228, 4.173, 7.179], [6.145, 5.706, 2.048], [3.333, 8.819, 6.626], [8.196, 8.696, 2.433], [1.81, 1.825, 9.198], [2.319, 1.532, 6.516], [2.313, 2.571, 3.352], [8.213, 9.499, 9.723], [5.436, 9.683, 1.967], [8.353, 6.84, 4.385], [2.592, 7.268, 8.492], [7.524, 5.217, 9.361], [9.82, 2.949, 7.968], [8.002, 7.669, 7.003], [6.366, 2.263, 9.016]], "Ta": [[2.773, 7.094, 5.678], [4.386, 1.751, 3.642], [0.041, 5.149, 0.578], [2.47, 3.537, 9.472], [3.196, 10.788, 6.549], [7.244, 5.489, 3.621], [8.637, 8.896, 0.435], [6.988, 10.144, 3.12], [6.638, 6.156, 6.908], [0.862, 7.498, 9.009], [9.314, 0.94, 0.648], [7.576, 5.62, 0.464], [1.216, 0.046, 9.55], [4.09, 10.091, 0.68], [10.57, 9.863, 6.258], [1.76, 1.747, 1.512]]}}, "run_times": ["melt and quench on the learned potential PET-MAD-S 1.6, 6 runs (104 atoms): 3,476 to 8,407 s each on 4 vCPUs (AMD EPYC, Intel Xeon).", "r²SCAN+rVV10 relaxation in VASP, 6 runs (104 atoms): 441 to 1,203 s each on 16 vCPUs (AMD EPYC, Intel Xeon).", "r²SCAN response to a field in VASP, 4 runs (104 atoms): 1,028 to 2,195 s each on 16 vCPUs (AMD EPYC, Intel Xeon).", "r²SCAN+rVV10 force constants in VASP, 4 runs (104 atoms): 610 to 829 s each on 16 vCPUs (AMD EPYC, Intel Xeon).", "r²SCAN+rVV10 elastic constants in VASP, 6 runs (104 atoms): 744 to 1,402 s each on 16 vCPUs (AMD EPYC, Intel Xeon).", "HSE06 levels in VASP, 4 runs (104 atoms): 183 to 385 s each on 16 vCPUs (AMD EPYC, Intel Xeon).", "r²SCAN optical spectrum in VASP, 4 runs (104 atoms): 587 to 793 s each on 16 vCPUs (AMD EPYC, Intel Xeon)."]}